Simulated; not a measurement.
{"formula": "TiPd8Sb2", "space_group": "C2/m", "property": "orbital make-up of the electronic states", "method": {"name": "r²SCAN, with Löwdin's projections of the states", "program": "our DFT code", "known_error": "In our tests on 61 crystals, our DFT code and VASP agreed within 0.05 eV on a centre and 1 point on a share nine times in ten, but another choice of orbitals often changes a share by 10 to 60% of itself, and typically moves a centre by 0.1 eV, or by 0.3 for an early metal's d and 0.7 for a metal's p."}, "notes": ["Our DFT code projects the states on free atoms' orbitals, made orthogonal by Löwdin's method, and our own script averages over energy, so counts and shares are approximate.", "A shell's centre is the mean energy of the middle 80% of its filled states, over all its element's atoms, and its marks are the means around their 10% and 90% points. Its count includes its share of the bonds, so a formally empty shell has one too.", "Energies are from the Fermi level, and states are counted down to −12 eV, or −17 for Ti 3d, Sb 5s and Sb 5p. A shell may have gaps between its marks, so its centre is a mean and needn't be a level. Weight in a distant band can pull a mark far out, and the centre too.", "Densities of states are of both spins, and are converged to about 5%, except beside narrow peaks and in dips. Those at the Fermi level are averaged over about 0.1 eV, so beside a steep edge they take in its tail.", "The rest of the states lies in shells that aren't named, such as most elements' outer s, or in no orbital, as between the atoms. Most metals' empty p shells aren't projected on, so their neighbours' counts and shares take in part of that weight.", "These states are calculated without spin–orbit coupling, which would split Sb 5p."], "structure": {"cell": {"a": 14.772, "b": 4.047, "c": 6.431, "beta": 111.11}, "sites": [["Ti", "2a", 0, 0, 0], ["Pd", "4i", 0.088, 0, 0.4466], ["Pd", "4i", 0.1708, 0, 0.9297], ["Pd", "4i", 0.3523, 0, 0.7864], ["Pd", "4i", 0.4657, 0, 0.2439], ["Sb", "4i", 0.3037, 0, 0.3339]], "relaxed_in": "r²SCAN", "starting_structure": "a calculated one from the Alexandria database"}, "values": {"filled_shells": {"Ti 3d": {"electrons_per_atom": 2.6, "centre_eV": -2.49, "lower_mark_eV": -4.6, "upper_mark_eV": -0.4}, "Pd 4d": {"electrons_per_atom": 9.3, "centre_eV": -3.04, "lower_mark_eV": -4.9, "upper_mark_eV": -1.3}, "Sb 5s": {"electrons_per_atom": 1.6, "centre_eV": -10.02, "lower_mark_eV": -11.5, "upper_mark_eV": -2.5}, "Sb 5p": {"electrons_per_atom": 3.2, "centre_eV": -4.29, "lower_mark_eV": -6.2, "upper_mark_eV": -0.8}}, "states_at_the_fermi_level_per_eV_per_atom": 0.34, "mean_states_per_eV_per_atom_in_ranges_from_the_fermi_level": {"−1.5 to 0 eV": 0.83, "−0.3 to 0 eV": 0.37, "0 to 0.3 eV": 0.32, "0 to 1.5 eV": 0.6}, "shares_at_the_fermi_level_percent": {"Pd 4d": 42, "Sb 5p": 20, "Ti 3d": 18, "Sb 5s": 2, "the rest": 18}, "states_at_the_fermi_level_per_eV_per_atom_of_its_element": {"Ti 3d": 0.68, "Pd 4d": 0.19, "Sb 5s": 0.036, "Sb 5p": 0.37}}, "ground_state": {"method": "r²SCAN", "program": "our DFT code", "energy_above_hull_meV_per_atom": 43, "magnetic_order": "none"}, "notes_on_the_results": {"notes": ["Within 1.5 eV of the Fermi level the density of states, per eV and atom and averaged over about 0.1 eV, is highest (1.36) at the lower end of that range. Within 1.5 eV of the Fermi level it is lowest (0.31) at +0.40 eV."]}, "run_times": {"this_property": ["Our DFT code, r²SCAN single point with density of states (11 atoms, 486 k-points, 3,179-point k-mesh for the density of states): 1.9 min on 16 vCPUs (Intel Xeon)."]}}